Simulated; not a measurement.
{"formula": "Fe2RhAu", "space_group": "I4/mmm", "property": "orbital make-up of the electronic states", "method": {"name": "r²SCAN, with Löwdin's projections of the states", "program": "our DFT code", "known_error": "In our tests on 61 crystals, our DFT code and VASP agreed within 0.05 eV on a centre and 1 point on a share nine times in ten, but another choice of orbitals often changes a share by 10 to 60% of itself, and typically moves a centre by 0.1 eV, or by 0.3 for an early metal's d and 0.7 for a metal's p."}, "notes": ["Our DFT code projects the states on free atoms' orbitals, made orthogonal by Löwdin's method, and our own script averages over energy, so counts and shares are approximate.", "A shell's centre is the mean energy of the middle 80% of its filled states, over all its element's atoms, and its marks are the means around their 10% and 90% points. Its count includes its share of the bonds, so a formally empty shell has one too.", "Energies are from the Fermi level, and states are counted down to −12 eV. A shell may have gaps between its marks, so its centre is a mean and needn't be a level. Weight in a distant band can pull a mark far out, and the centre too.", "Densities of states are of both spins, and are converged to about 5%, except beside narrow peaks and in dips. Those at the Fermi level are averaged over about 0.1 eV, so beside a steep edge they take in its tail.", "The rest of the states lies in shells that aren't named, such as most elements' outer s, or in no orbital, as between the atoms. Most metals' empty p shells aren't projected on, so their neighbours' counts and shares take in part of that weight.", "These states are calculated without spin–orbit coupling, which would split Au 5d.", "The remaining notes are on the crystal's structure and ground state.", "r²SCAN puts the magnetic metals Cr, Fe and Co too low in energy beside many of their compounds, so one that has been made can seem unstable, most of all where that element is among its competing phases.", "The magnetic orders were compared without spin–orbit coupling, which is strong on Rh, and can change which is lowest.", "r²SCAN can give a metal moments that are too large, or that the real one lacks, and can choose the wrong order."], "structure": {"cell": {"a": 3.884, "c": 7.434}, "sites": [["Fe", "4d", 0, 0.5, 0.25], ["Rh", "2a", 0, 0, 0], ["Au", "2b", 0, 0, 0.5]], "relaxed_in": "r²SCAN", "starting_structure": "a calculated one from the Alexandria database"}, "values": {"filled_shells": {"Fe 3d": {"electrons_per_atom": 6.6, "centre_eV": -3.17, "lower_mark_eV": -5.4, "upper_mark_eV": -0.8}, "Rh 4d": {"electrons_per_atom": 8.5, "centre_eV": -2.6, "lower_mark_eV": -5.5, "upper_mark_eV": -1.1}, "Au 5d": {"electrons_per_atom": 9.6, "centre_eV": -5.44, "lower_mark_eV": -6.5, "upper_mark_eV": -2.6}}, "states_at_the_fermi_level_per_eV_per_atom": 0.58, "mean_states_per_eV_per_atom_in_ranges_from_the_fermi_level": {"−1.5 to 0 eV": 0.93, "−0.3 to 0 eV": 0.6, "0 to 0.3 eV": 0.52, "0 to 1.5 eV": 0.87}, "shares_at_the_fermi_level_percent": {"Fe 3d": 65, "Rh 4d": 14, "Au 5d": 3, "the rest": 18}, "states_at_the_fermi_level_per_eV_per_atom_of_its_element": {"Fe 3d": 0.75, "Rh 4d": 0.32, "Au 5d": 0.067}}, "ground_state": {"method": "r²SCAN", "program": "our DFT code", "energy_above_hull_meV_per_atom": 94, "magnetic_order": "ferromagnetic"}, "notes_on_the_results": {"notes": ["Within 1.5 eV of the Fermi level the density of states, per eV and atom and averaged over about 0.1 eV, is highest (1.72) at −1.30 eV. Within 1.5 eV of the Fermi level it is lowest (0.48) at +0.50 eV."]}, "run_times": {"this_property": ["Our DFT code, r²SCAN single point with density of states (4 atoms, 10×10×10 k-mesh, 19×19×19 k-mesh for the density of states, spin-polarised): 26 s on 16 vCPUs (AMD EPYC)."]}}